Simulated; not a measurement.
{"formula": "NaSbS2", "space_group": "C2/c", "property": "surface energy and band edges", "of": {"face": "(0 0 1)", "termination": "NaSbS2, with NaSbS2 at 2.82 Å beneath it as cut"}, "method": {"name": "r²SCAN on a slab, with HSE06 for the band edges that are marked so", "program": "dft", "known_error": "In our tests on ten faces, ionisation energies were on average 0.4 eV off in HSE06 and 0.8 in r²SCAN, and up to 1.1 and 1.7 too low (MgO), and seven faces' affinities 0.3 and 0.4 eV off on average, and up to 0.9 and 1.2; the surface energy is untested."}, "notes": ["The band edges are the crystal's own, and leave out the face's states in the gap.", "The cut breaks 5.8 Na–S (2.92 Å) and 5.8 Sb–S (2.78 Å) bonds per nm², for the two new faces together.", "The slab is bare and stoichiometric. A learned potential (PET-OMat) chose its cut and starting positions, from which r²SCAN relaxed it, with its middle held. A reconstruction may have been missed.", "The values leave out spin–orbit coupling.", "The remaining notes are on the crystal's structure and ground state.", "The gap in r²SCAN is typically 20 to 30% too narrow, by our tests."], "caution": "Some of these results are doubtful; see the notes after them.", "structure": {"cell": {"a": 8.285, "b": 8.328, "c": 6.863, "beta": 124.58}, "sites": [["Na", "4e", 0, 0.1343, 0.25], ["Sb", "4e", 0, 0.6015, 0.25], ["S", "8f", 0.2213, 0.4114, 0.2407]], "relaxed_in": "r²SCAN", "starting_structure": "a measured one from the Crystallography Open Database", "slab": {"atoms": 32, "thickness_A": 22.6, "surface_cell": {"a": 5.87, "b": 5.87, "gamma": 89.7}}}, "values": {"surface_energy_J_per_m2": 0.23, "ionisation_energy_eV": 4.77, "electron_affinity_eV": 3.57, "ionisation_energy_hse06_eV": 4.99, "electron_affinity_hse06_eV": 3.41, "gap_at_face_eV": 0.87, "empty_surface_states_below_conduction_bottom_eV": 0.34, "tensile_surface_stress_averaged_over_directions_N_per_m": 0.5, "outer_atoms_move_out_from_slab_middle_A": {"S": -0.03, "Na": 0.02, "Sb": -0.16}}, "ground_state": {"method": "r²SCAN", "program": "dft", "energy_above_hull_meV_per_atom": 0, "magnetic_order": "none"}, "notes_on_the_results": {"notes": ["The final run, on a finer mesh than the relaxation's, leaves forces of up to 0.15 eV/Å, so the moves are rough.", "The remaining notes are on the crystal's structure and ground state.", "The crystal's relaxation began in space group P-1 with 8 atoms in the primitive cell, and ended within 0.03 Å of the higher symmetry of space group C2/c."]}, "run_times": {"this_property": ["The learned potential PET-OMat, first guess at the structure, which DFT may not use (8 atoms): 13 s on 4 vCPUs (AMD EPYC).", "The learned potential PET-OMat, screening and relaxations of candidate slabs, 3 runs (at most 128 atoms): from 35 s (1 face) to 2.3 min (13 faces) on 16 vCPUs, summing to 4.0 min.", "r²SCAN relaxation in a fixed cell (24 atoms, 9 k-points, cell with vacuum, 4 steps): 3 s on one H100 GPU.", "r²SCAN relaxation in a fixed cell (24 atoms, 9 k-points, cell with vacuum, 6 steps): 15 s on 16 vCPUs (Intel Xeon).", "r²SCAN single point, 2 runs (24 atoms, cell with vacuum): 8 s (16 k-points) and 17 s (12 k-points) on 16 vCPUs.", "r²SCAN single point, 3 runs (8 atoms): from 5 s (54 k-points) to 8 s (80 k-points) on 4 vCPUs, summing to 20 s.", "r²SCAN relaxation in a fixed cell, 4 runs (9 k-points, cell with vacuum): from 9 s (24 atoms, 4 steps) to 21 s (40 atoms, 4 steps) on 16 vCPUs (AMD EPYC), summing to 64 s.", "r²SCAN single point, 3 runs (cell with vacuum): from 12 s (32 atoms, 12 k-points) to 35 s (32 atoms, 16 k-points) on 16 vCPUs, summing to 59 s.", "r²SCAN single point, 4 runs (24 atoms, cell with vacuum): from 13 s (6 k-points) to 18 s (9 k-points) on 4 vCPUs (AMD EPYC), summing to 59 s.", "r²SCAN single point with band energies, 3 runs (cell with vacuum): from 30 s (32 atoms, 12 k-points, bands at 29 k-points) to 38 s (32 atoms, 16 k-points, bands at 38 k-points) on 16 vCPUs (AMD EPYC), summing to 1.7 min.", "r²SCAN single point with band energies, 2 runs (8 atoms, bands at 1 k-point): 6 s (45 k-points) and 10 s (100 k-points) on 4 vCPUs (AMD EPYC).", "HSE06 single point with band energies (8 atoms, 100 k-points, bands at 2 k-points): 18 s on 16 vCPUs (AMD EPYC).", "HSE06 single point, 3 runs (24 atoms, cell with vacuum): from 26 s (4 k-points) to 34 s (9 k-points) on 16 vCPUs (AMD EPYC), summing to 92 s.", "Together these used 2.9 vCPU-hours and 3 s of an H100.", "These runs were for 3 cuts of its faces together."]}}